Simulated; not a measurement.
{"formula": "Ba3CuPu2O9", "space_group": "C2/m", "property": "band gap", "method": {"name": "HSE06, without phonons or spin–orbit coupling", "program": "dft", "known_error": "We have no test on such magnets, and in our tests on four magnetic dioxides of actinides HSE06 missed the measured gap by 0.3 eV on average."}, "notes": ["Whether the gap is direct is judged in the zone of the magnetic cell, which is twice as large as the crystal's primitive cell and folds its bands.", "Excitations within a partly filled d shell can absorb light far below this gap.", "Spin–orbit coupling, which is left out, splits a partly filled f shell, and may change this gap markedly.", "The remaining notes are on the crystal's structure and ground state.", "r²SCAN binds monovalent Cu in oxides too weakly against divalent Cu and the metal, by about 0.1 eV for each Cu atom in our test against measurement. So it makes Cu₂O unstable against CuO and Cu, though the real one is stable.", "A partly filled 5f shell has several states in r²SCAN, and a calculation can end in one that is up to 0.1 eV per atom above the lowest, with another gap and another ranking of the magnetic orders. An order of the 5f electrons can distort a crystal far more here than it really does: in our tests it strained a cubic one by 3.5%.", "r²SCAN puts the filled 5f levels of plutonium too high and the empty ones too low, so the real gap may be much wider than r²SCAN's, as it was by 1.5 to 2 eV in our tests of three dioxides.", "r²SCAN can choose the wrong magnetic order, or give one to a crystal that really has none."], "caution": "The crystal's structure or ground state is in some doubt; see the notes after the results.", "structure": {"cell": {"a": 10.596, "b": 5.874, "c": 7.387, "beta": 93.08}, "sites": [["Ba", "2a", 0, 0, 0], ["Ba", "4i", 0.3302, 0, 0.656], ["Cu", "2c", 0, 0, 0.5], ["Pu", "4i", 0.3412, 0, 0.1778], ["O", "2b", 0, 0.5, 0], ["O", "4e", 0.25, 0.25, 0], ["O", "4i", 0.1874, 0, 0.3313], ["O", "8j", 0.0727, 0.2393, 0.6644]], "relaxed_in": "r²SCAN", "starting_structure": "a calculated one from the Alexandria database"}, "values": {"band_gap_eV": 2.7, "gap_type": "direct", "least_direct_gap_eV": 2.7, "band_gap_with_spin_orbit_eV": null}, "ground_state": {"method": "r²SCAN", "program": "dft", "energy_above_hull_meV_per_atom": 23, "band_gap_eV": 0.87, "band_gap_with_spin_orbit_eV": 0.88, "magnetic_order": "antiferromagnetic"}, "notes_on_the_results": {"notes": ["HSE06 with spin–orbit coupling isn't set up here for magnets. The change that the coupling makes in r²SCAN would leave a gap of 2.71 eV, but what it does to this partly filled shell there needn't hold in HSE06.", "The remaining notes are on the crystal's structure and ground state.", "The crystal's relaxation began in space group P-3m1 with 15 atoms in the primitive cell, and didn't keep that symmetry.", "The ground state's moments on plutonium are the spins alone, without the orbital moments that spin–orbit coupling brings. The real moments on plutonium, and their order, may be quite different, or they may vanish."]}, "run_times": {"this_property": ["HSE06 single point with band energies, 2 runs (30 atoms, 18 k-points, bands at 6 k-points, spin-polarised): 15 to 37 min each on 16 vCPUs (AMD EPYC).", "PBEsol+U single point, 2 runs (30 atoms, 8 k-points, spin-polarised): 21 to 30 s each on 4 vCPUs (AMD EPYC).", "PBEsol+U search for the lowest filling of the orbitals (30 atoms, 8 k-points, spin-polarised, light settings): 2.9 min on 4 vCPUs (AMD EPYC).", "Together these used 14 vCPU-hours."]}}